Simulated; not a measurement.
{"formula": "Ga4TiO8", "space_group": "C2/m", "property": "infrared spectrum", "method": {"name": "r²SCAN, from the harmonic vibrations at Γ and the Born charges", "program": "dft", "known_error": "In our tests of r²SCAN on 200 measured infrared and Raman lines of 41 crystals, half of the frequencies were within 1.6% and nine in ten within 7%, soft ones worst, but no intensity was compared with a measurement."}, "notes": ["By symmetry, the optical modes are 12Ag + 6Bg, seen in Raman spectra alone; and 6Au + 12Bu, seen in infrared spectra alone.", "The lines are at their harmonic, transverse frequencies. Stability away from Γ wasn't calculated. Intensities are areas, averaged over directions and for a mole of the formula as it's written. A relative one has the largest as 100, and is null where symmetry forbids the line. Brackets give the direction of the field that is absorbed. Only the main shares of the kinetic energy are given. A line with no motion named may still stretch bonds.", "The remaining notes are on the crystal's structure and ground state.", "The gap in r²SCAN is typically 20 to 30% too narrow, by our tests."], "structure": {"cell": {"a": 12.234, "b": 3.023, "c": 9.494, "beta": 124.29}, "sites": [["Ga", "4i", 0.2402, 0, 0.6362], ["Ga", "4i", 0.4643, 0, 0.2877], ["Ti", "2a", 0, 0, 0], ["O", "4i", 0.1075, 0, 0.689], ["O", "4i", 0.1657, 0, 0.2201], ["O", "4i", 0.3546, 0, 0.5406], ["O", "4i", 0.4428, 0, 0.0794]], "relaxed_in": "r²SCAN", "starting_structure": "a calculated one from the Materials Project"}, "values": {"infrared_active_lines": 18, "strongest_line_cm-1": 516, "its_intensity_km_per_mol": 2167, "total_intensity_km_per_mol": 12289, "highest_polar_longitudinal_frequency_cm-1": 805, "lines": [{"frequency_cm-1": 67, "symmetry": "Au (∥ b)", "relative_intensity": 37, "raman_active": false, "kinetic_energy": "Ti 88%"}, {"frequency_cm-1": 107, "symmetry": "Bg", "relative_intensity": null, "raman_active": true, "kinetic_energy": "Ga 84%, O 16%"}, {"frequency_cm-1": 142, "symmetry": "Au (∥ b)", "relative_intensity": 0, "raman_active": false, "kinetic_energy": "Ga 87%"}, {"frequency_cm-1": 149, "symmetry": "Ag", "relative_intensity": null, "raman_active": true, "kinetic_energy": "Ga 66%, O 34%"}, {"frequency_cm-1": 151, "symmetry": "Bu (⊥ b)", "relative_intensity": 3, "raman_active": false, "kinetic_energy": "Ga 51%, Ti 30%, O 19%"}, {"frequency_cm-1": 158, "symmetry": "Bg", "relative_intensity": null, "raman_active": true, "kinetic_energy": "Ga 89%"}, {"frequency_cm-1": 159, "symmetry": "Ag", "relative_intensity": null, "raman_active": true, "kinetic_energy": "Ga 80%, O 20%"}, {"frequency_cm-1": 208, "symmetry": "Bu (⊥ b)", "relative_intensity": 21, "raman_active": false, "kinetic_energy": "O 78%, Ga 18%"}, {"frequency_cm-1": 219, "symmetry": "Bu (⊥ b)", "relative_intensity": 8, "raman_active": false, "kinetic_energy": "O 51%, Ga 42%"}, {"frequency_cm-1": 225, "symmetry": "Ag", "relative_intensity": null, "raman_active": true, "kinetic_energy": "Ga 58%, O 42%"}, {"frequency_cm-1": 252, "symmetry": "Ag", "relative_intensity": null, "raman_active": true, "kinetic_energy": "O 57%, Ga 43%"}, {"frequency_cm-1": 261, "symmetry": "Bu (⊥ b)", "relative_intensity": 36, "raman_active": false, "kinetic_energy": "O 45%, Ga 45%"}, {"frequency_cm-1": 263, "symmetry": "Au (∥ b)", "relative_intensity": 64, "raman_active": false, "kinetic_energy": "O 93%", "motion": "stretches Ti–O"}, {"frequency_cm-1": 283, "symmetry": "Ag", "relative_intensity": null, "raman_active": true, "kinetic_energy": "Ga 61%, O 39%"}, {"frequency_cm-1": 308, "symmetry": "Au (∥ b)", "relative_intensity": 62, "raman_active": false, "kinetic_energy": "O 86%", "motion": "stretches Ga–O"}, {"frequency_cm-1": 328, "symmetry": "Bu (⊥ b)", "relative_intensity": 54, "raman_active": false, "kinetic_energy": "Ga 52%, O 46%"}, {"frequency_cm-1": 329, "symmetry": "Ag", "relative_intensity": null, "raman_active": true, "kinetic_energy": "Ga 51%, O 49%"}, {"frequency_cm-1": 350, "symmetry": "Bg", "relative_intensity": null, "raman_active": true, "kinetic_energy": "O 99%", "motion": "stretches Ga–O"}, {"frequency_cm-1": 391, "symmetry": "Bu (⊥ b)", "relative_intensity": 10, "raman_active": false, "kinetic_energy": "O 54%, Ti 34%"}, {"frequency_cm-1": 408, "symmetry": "Bg", "relative_intensity": null, "raman_active": true, "kinetic_energy": "O 99%", "motion": "stretches Ti–O"}, {"frequency_cm-1": 420, "symmetry": "Bu (⊥ b)", "relative_intensity": 18, "raman_active": false, "kinetic_energy": "O 44%, Ti 36%, Ga 20%"}, {"frequency_cm-1": 430, "symmetry": "Ag", "relative_intensity": null, "raman_active": true, "kinetic_energy": "O 85%"}, {"frequency_cm-1": 456, "symmetry": "Bu (⊥ b)", "relative_intensity": 48, "raman_active": false, "kinetic_energy": "O 48%, Ti 36%, Ga 15%"}, {"frequency_cm-1": 457, "symmetry": "Ag", "relative_intensity": null, "raman_active": true, "kinetic_energy": "O 96%"}, {"frequency_cm-1": 491, "symmetry": "Au (∥ b)", "relative_intensity": 15, "raman_active": false, "kinetic_energy": "O 89%", "motion": "stretches Ga–O"}, {"frequency_cm-1": 509, "symmetry": "Bg", "relative_intensity": null, "raman_active": true, "kinetic_energy": "O 89%", "motion": "stretches Ga–O"}, {"frequency_cm-1": 516, "symmetry": "Bu (⊥ b)", "relative_intensity": 100, "raman_active": false, "kinetic_energy": "O 87%", "motion": "stretches Ga–O"}, {"frequency_cm-1": 596, "symmetry": "Ag", "relative_intensity": null, "raman_active": true, "kinetic_energy": "O 94%", "motion": "stretches Ga–O"}, {"frequency_cm-1": 605, "symmetry": "Bu (⊥ b)", "relative_intensity": 47, "raman_active": false, "kinetic_energy": "O 90%", "motion": "stretches Ga–O"}, {"frequency_cm-1": 647, "symmetry": "Ag", "relative_intensity": null, "raman_active": true, "kinetic_energy": "O 91%", "motion": "stretches Ga–O"}, {"frequency_cm-1": 680, "symmetry": "Bg", "relative_intensity": null, "raman_active": true, "kinetic_energy": "O 86%", "motion": "stretches Ga–O"}, {"frequency_cm-1": 682, "symmetry": "Au (∥ b)", "relative_intensity": 29, "raman_active": false, "kinetic_energy": "O 86%", "motion": "stretches Ga–O"}, {"frequency_cm-1": 713, "symmetry": "Bu (⊥ b)", "relative_intensity": 0, "raman_active": false, "kinetic_energy": "O 95%", "motion": "stretches Ga–O"}, {"frequency_cm-1": 733, "symmetry": "Bu (⊥ b)", "relative_intensity": 14, "raman_active": false, "kinetic_energy": "O 87%", "motion": "stretches Ga–O"}, {"frequency_cm-1": 749, "symmetry": "Ag", "relative_intensity": null, "raman_active": true, "kinetic_energy": "O 99%", "motion": "stretches Ga–O"}, {"frequency_cm-1": 805, "symmetry": "Ag", "relative_intensity": null, "raman_active": true, "kinetic_energy": "O 94%", "motion": "stretches Ga–O and Ti–O"}]}, "ground_state": {"method": "r²SCAN", "program": "dft", "energy_above_hull_meV_per_atom": 5, "magnetic_order": "none"}, "notes_on_the_results": {"notes": ["The Born charges, as means over directions and each element's atoms, are 3.24 for Ga, 5.31 for Ti and −2.28 for O."]}, "run_times": {"this_property": ["r²SCAN DFPT Γ-point phonons, permittivity and Born charges with their ground state (13 atoms, 81 k-points, 160-point k-mesh for the field's response in a reduced basis): 6.5 min on 16 vCPUs (AMD EPYC)."]}}